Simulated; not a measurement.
{"subject": "A step of wet etching: the Ge–Si bond of Ge(SiH₃)(OH)₂–SiH₃, attacked in water by peracetic acid, as an oxidant, with 3 further water molecules", "context": "The cluster is a free molecule that stands for one site of SiGe, with no lattice to hold it. The etchant is met in mixtures of HF, H₂O₂ and acetic acid. Clusters and etchants are crossed systematically, so this needn't be a workable etch, and one step's rate isn't a film's etch rate.", "cluster_smiles": "[OH][Ge:1]([OH])([SiH3])[SiH3:2]", "etchant_smiles": "[OH:3][O:4]C(C)=O", "numbered_atoms": "1 is the centre, 2 leaves it, and 3 or an atom like it attacks, and parts from 4. Protons on N, O, S and halogens are free to move, so the names are of the starting forms.", "total_charge": 0, "method": {"search": "A learned potential (OrbMol-v2), with a correction for the solvent that we fitted to DFT, searched at random for the complexes, intermediates and saddles, with protons passing directly or by way of the other molecules. It kept only paths on which the named etchant breaks the named bond, though a water may bind the centre too, and which leave the cluster's other bonds whole. So an attack by another of the molecules, on another bond or on a capping group may be faster. Most of that search ran on a quicker network that we taught to copy the potential, which then refined the lowest. All structures are closed shells, so no path by way of radicals, or of the solid's own electrons and holes, was searched.", "structures_and_vibrations": "B3LYP-D4 in PySCF, in a C-PCM continuum of water with SMD's radii (but at least 2 Å for metals), then converged the lowest candidates, followed each saddle downhill to both its ends by relaxations in short steps, and gave the vibrations, by differences of its forces. Its basis is def2-SVP on H to F, and def2-TZVP on heavier atoms without the main groups' f functions, with diffuse functions on N, chalcogens and halogens. Every structure, vibration and energy here is from DFT or beyond. ", "energies": "Final energies are single points by PySCF, in the def2-TZVPD basis with density fitting, in SMD's continuum of water at 25 °C, with SMD18's radii for Br and I and at least 2 Å for each metal. Elements past Kr have def2's scalar-relativistic core potentials, and there is no other relativity, no spin–orbit coupling and no counterpoise correction. The second continuum is C-PCM, with 1.2 times the van der Waals radii (1.32 Å for H, and at least 2.4 Å for metals) and no surface tensions. The values in a vacuum are on the same structures. There most ions with two or more negative charges don't bind their last electrons, which only the basis holds in. CCSD(T) is a composite estimate of its basis limit in a vacuum, with ωB97M-V's solvation energy added: Hartree–Fock in quadruple zeta, MP2's correlation extrapolated from triple and quadruple zeta (both by PySCF), and Psi4's DLPNO-CCSD(T) less its local MP2 in triple zeta, with its normal cut-offs, but for a tight one on pairs and looser ones on triples. The bases are jun-cc-pV(n+d)Z for H, B to F and Al to Cl, cc-pwCVnZ for the d block, and aug-cc-pwCVnZ less its highest diffuse shell for the heavier p block, with core potentials from Cu on. The d block's outer cores and the heavier p block's d shells are correlated, and other cores are frozen. On 14 small reactions of ours, the local approximation was 0.014 eV (0.6% of their mean size) from canonical CCSD(T) on average, and at most 0.04 eV (3%), and bound every complex a little too weakly.", "charges_and_bond_orders": "Charges, Wiberg's bond orders (both in intrinsic atomic orbitals) and frontier levels are ωB97M-V's in SMD. Atoms are numbered by their lines in that point's own structure, and angles are in degrees.", "free_energies": "A free energy adds to each method's energy the zero-point and thermal terms of a rigid rotor and harmonic oscillator, with Grimme's free-rotor entropy for soft modes, at 1 mol/L. Each state is the lowest arrangement that was found for it, with no symmetry number or entropy of conformers, so values are for one bond. Changes of conformer and of hydrogen bonds, the moves of protons away from an intermediate's centre or within the reactants' and products' complexes, and a metal's uptake of water are all taken to be fast.", "barriers_and_rates": "The barrier is the largest rise in free energy along the path, from the separate reactants, their complex, or any intermediate that is reached before that rise's top. B3LYP-D4, with estimated thermal terms, judges which minima off the path are so reached. But where such a minimum seemed deep enough to raise the barrier, and its way in lay within about 30 kJ/mol of that top, ωB97M-V at 25 °C settles it for all methods. Every method's barrier is along the path that is lowest by ωB97M-V, which needn't be its own lowest. Rates are Eyring's, with no tunnelling or recrossing. The continuum is that of pure water at 25 °C at every temperature, which is a rough stand-in for a hot or concentrated bath, and its own entropy is counted in the energy. Bringing molecules together costs a gas's entropy here, so a barrier from the separate reactants probably grows too fast with temperature, by roughly 15 kJ/mol in 100 K, and these rates give no reliable activation energy."}, "known_errors": "These calculations missed their check against measurements, in every method. On 31 measured rates of molecules in water, ωB97M-V's barriers are 13 kJ/mol (17%) off on average, which is over a hundredfold in rate. It orders 49 of 53 clearly different pairs of molecules' rates rightly, but its differences are about as far off as the measured ones are large. Against 19 etch rates of Si, Ge and their compounds, each taken as one site's barrier, it's 27 kJ/mol (30%) off, and orders only 16 of 21 clear pairs rightly, so it doesn't predict selectivities. Its 22 activation energies are 30 kJ/mol (51%) too low on average. No molecule tested an oxidation, fluoride's attack on Si, or any bond of Si or Ge but Si–O, and nothing tested HfO₂, ZrO₂, a low-k film or any III–V compound but AlN. For bonds of Ge, ωB97M-V rightly makes SiGe slower than Si in TMAH, but with a barrier 40 kJ/mol (46%) too high. That of Ge in H₂O₂ is 57 (83%) too high, which wrongly makes it slower than Si there, though it really etches far faster. In our oxidations by peroxides, ωB97M-V is on average 14 kJ/mol (about 12% of the barrier) above CCSD(T) at 100 highest saddles whose O–O is over 1.7 Å, by up to 49, but on average level with it at 292 shorter ones. So a barrier with a long O–O is probably too high, and its choice between two mechanisms with unlike O–O lengths is unreliable. The products' complex is the lowest oxidised form that was found, which may lie further steps beyond the last saddle. In our own tests, three new searches in place of the one, with an earlier and less thorough way of following them up, moved 102 barriers by 4 kJ/mol (6%) on average, 13 of them by over 10, and by at most 26. Converging and vibrating the structures again in a triple-zeta basis on every atom moved 21 smaller cases' barriers by 1.2 kJ/mol (1.4%) on average, and by at most 4. The forces leave out the grid's response. Adding it, on a finer grid, moved 34 structures' free energies by 0.3 kJ/mol on average (0.4% of a typical barrier), and by at most 3.", "separate_reactants": {"about": "The zero of every level is the cluster alone at 1 mol/L, and the etchant together with its waters at 1 mol/L, each in the continuum.", "cluster": {"centre": "Ge2", "centre's_charge": 0.85, "centre's_neighbours": [{"atoms": "Ge2–Si5", "group": "SiH₃, which leaves", "length_ang": 2.409, "bond_order": 0.93, "charge": 0.41}, {"atoms": "Ge2–O1", "group": "OH", "length_ang": 1.83, "bond_order": 0.74, "charge": -0.89, "hydrogen_bonds_accepted": 0, "angle_from_the_leaving_atom": 109}, {"atoms": "Ge2–O3", "group": "OH", "length_ang": 1.83, "bond_order": 0.74, "charge": -0.89, "hydrogen_bonds_accepted": 0, "angle_from_the_leaving_atom": 110}, {"atoms": "Ge2–Si4", "group": "SiH₃", "length_ang": 2.398, "bond_order": 0.96, "charge": 0.44, "angle_from_the_leaving_atom": 123}], "highest_filled_eV": -9.511, "lowest_empty_eV": 0.824}, "etchant_with_its_waters": {"molecules": "C₂H₄O₃ + 3 H₂O", "highest_filled_eV": -11.032}}, "mechanism": "oxidation in several steps", "lowest_path_found": [{"point": "the reactants' complex", "molecules": "GeSi₂H₈O₂ + C₂H₄O₃ + 3 H₂O", "free_energy_at_25_C_kJ_per_mol": {"ωB97M-V": 17.6, "PBE0-D3(BJ)": 13.7, "r²SCAN-D4": 13.5, "LC-ωPBE-D3(BJ)": 18.3, "ωB97M-V in C-PCM": 22.2}, "energy_without_thermal_terms_by_ωB97M-V_kJ_per_mol": -45.4, "centre": "Ge2", "centre's_charge": 0.82, "centre's_neighbours": [{"atoms": "Ge2–Si5", "group": "SiH₃, which leaves", "length_ang": 2.403, "bond_order": 0.95, "charge": 0.43}, {"atoms": "Ge2–O1", "group": "OH", "length_ang": 1.835, "bond_order": 0.72, "charge": -0.83, "hydrogen_bonds_accepted": 1, "angle_from_the_leaving_atom": 109}, {"atoms": "Ge2–O3", "group": "OH", "length_ang": 1.826, "bond_order": 0.75, "charge": -0.85, "hydrogen_bonds_accepted": 1, "angle_from_the_leaving_atom": 103}, {"atoms": "Ge2–Si4", "group": "SiH₃", "length_ang": 2.404, "bond_order": 0.95, "charge": 0.43, "angle_from_the_leaving_atom": 124}]}, {"point": "saddle 1", "what": "Between the two ends of its descents, Ge2–O6 forms, H26 moves from O11 to O1, H27 moves from O13 to O11 and H30 moves from O6 to O13.", "unstable_mode_per_cm": "193i", "that_mode_mostly_changes": ["O13–H27", "O11–H27", "O1–H26"], "free_energy_at_25_C_kJ_per_mol": {"ωB97M-V": 68.6, "PBE0-D3(BJ)": 63.0, "r²SCAN-D4": 53.1, "LC-ωPBE-D3(BJ)": 67.2, "ωB97M-V in C-PCM": 75.6}, "energy_without_thermal_terms_by_ωB97M-V_kJ_per_mol": 11.5, "centre": "Ge2", "centre's_charge": 0.84, "centre's_neighbours": [{"atoms": "Ge2–Si5", "group": "SiH₃, which leaves", "length_ang": 2.398, "bond_order": 0.95, "charge": 0.43}, {"atoms": "Ge2–O1", "group": "OH", "length_ang": 1.852, "bond_order": 0.68, "charge": -0.81, "hydrogen_bonds_accepted": 1, "angle_from_the_leaving_atom": 111}, {"atoms": "Ge2–O3", "group": "OH", "length_ang": 1.849, "bond_order": 0.71, "charge": -0.9, "hydrogen_bonds_accepted": 0, "angle_from_the_leaving_atom": 102}, {"atoms": "Ge2–Si4", "group": "SiH₃", "length_ang": 2.393, "bond_order": 0.94, "charge": 0.43, "angle_from_the_leaving_atom": 123}, {"atoms": "Ge2–O6", "group": "O(O)", "length_ang": 2.669, "bond_order": 0.1, "charge": -0.55, "hydrogen_bonds_accepted": 1, "angle_from_the_leaving_atom": 83}], "other_changing_bonds": [{"atoms": "O1–H26", "length_ang": 1.44, "bond_order": 0.24}, {"atoms": "O6–H30", "length_ang": 1.473, "bond_order": 0.23}, {"atoms": "O11–H26", "length_ang": 1.061, "bond_order": 0.59}, {"atoms": "O11–H27", "length_ang": 1.107, "bond_order": 0.53}, {"atoms": "O13–H27", "length_ang": 1.348, "bond_order": 0.31}, {"atoms": "O13–H30", "length_ang": 1.047, "bond_order": 0.62}]}, {"point": "intermediate 1", "what": "an adduct", "molecules": "GeSi₂C₂H₁₂O₅ + 3 H₂O", "free_energy_at_25_C_kJ_per_mol": {"ωB97M-V": 24.4, "PBE0-D3(BJ)": 29.0, "r²SCAN-D4": 21.8, "LC-ωPBE-D3(BJ)": 31.5, "ωB97M-V in C-PCM": 22.7}, "energy_without_thermal_terms_by_ωB97M-V_kJ_per_mol": -41.3, "centre": "Ge2", "centre's_charge": 0.8, "centre's_neighbours": [{"atoms": "Ge2–Si5", "group": "SiH₃, which leaves", "length_ang": 2.399, "bond_order": 0.93, "charge": 0.45}, {"atoms": "Ge2–O1", "group": "OH₂", "length_ang": 2.393, "bond_order": 0.22, "charge": -0.76, "hydrogen_bonds_accepted": 0, "angle_from_the_leaving_atom": 82}, {"atoms": "Ge2–O3", "group": "OH", "length_ang": 1.849, "bond_order": 0.69, "charge": -0.8, "hydrogen_bonds_accepted": 2, "angle_from_the_leaving_atom": 114}, {"atoms": "Ge2–Si4", "group": "SiH₃", "length_ang": 2.404, "bond_order": 0.94, "charge": 0.43, "angle_from_the_leaving_atom": 130}, {"atoms": "Ge2–O6", "group": "O(O)", "length_ang": 1.951, "bond_order": 0.55, "charge": -0.52, "hydrogen_bonds_accepted": 0, "angle_from_the_leaving_atom": 94}]}, {"point": "saddle 2", "what": "Between the two ends of its descents, Si5–O6 forms and Ge2–O6 breaks.", "unstable_mode_per_cm": "91i", "that_mode_mostly_changes": ["Si5–O6"], "free_energy_at_25_C_kJ_per_mol": {"ωB97M-V": 74.3, "PBE0-D3(BJ)": 73.5, "r²SCAN-D4": 67.0, "LC-ωPBE-D3(BJ)": 78.1, "ωB97M-V in C-PCM": 79.2}, "energy_without_thermal_terms_by_ωB97M-V_kJ_per_mol": 8.9, "centre": "Ge2", "centre's_charge": 0.8, "centre's_neighbours": [{"atoms": "Ge2–Si5", "group": "SiH₃(O), which leaves", "length_ang": 2.405, "bond_order": 0.91, "charge": 0.5}, {"atoms": "Ge2–O1", "group": "OH₂", "length_ang": 1.921, "bond_order": 0.57, "charge": -0.69, "hydrogen_bonds_accepted": 0, "angle_from_the_leaving_atom": 108}, {"atoms": "Ge2–O3", "group": "OH", "length_ang": 1.818, "bond_order": 0.78, "charge": -0.87, "hydrogen_bonds_accepted": 0, "angle_from_the_leaving_atom": 113}, {"atoms": "Ge2–Si4", "group": "SiH₃", "length_ang": 2.405, "bond_order": 0.96, "charge": 0.44, "angle_from_the_leaving_atom": 125}, {"atoms": "Ge2–O6", "group": "O(O)(Si)", "length_ang": 2.884, "bond_order": 0.04, "charge": -0.58, "hydrogen_bonds_accepted": 1, "angle_from_the_leaving_atom": 53}], "other_changing_bonds": [{"atoms": "Si5–O6", "length_ang": 2.394, "bond_order": 0.14}]}, {"point": "intermediate 2", "what": "an intermediate with the bond whole", "molecules": "GeSi₂C₂H₁₂O₅ + 3 H₂O", "free_energy_at_25_C_kJ_per_mol": {"ωB97M-V": 60.4, "PBE0-D3(BJ)": 58.5, "r²SCAN-D4": 49.1, "LC-ωPBE-D3(BJ)": 70.4, "ωB97M-V in C-PCM": 65.0}, "energy_without_thermal_terms_by_ωB97M-V_kJ_per_mol": -3.1, "centre": "Ge2", "centre's_charge": 0.74, "centre's_neighbours": [{"atoms": "Ge2–Si5", "group": "SiH₃(O), which leaves", "length_ang": 2.479, "bond_order": 0.79, "charge": 0.62}, {"atoms": "Ge2–O1", "group": "OH₂", "length_ang": 1.952, "bond_order": 0.55, "charge": -0.7, "hydrogen_bonds_accepted": 0, "angle_from_the_leaving_atom": 111}, {"atoms": "Ge2–O3", "group": "OH", "length_ang": 1.826, "bond_order": 0.78, "charge": -0.88, "hydrogen_bonds_accepted": 0, "angle_from_the_leaving_atom": 108}, {"atoms": "Ge2–Si4", "group": "SiH₃", "length_ang": 2.419, "bond_order": 0.95, "charge": 0.43, "angle_from_the_leaving_atom": 131}]}, {"point": "saddle 3", "what": "Between the two ends of its descents, Ge2–O6 forms, Ge2–Si5 breaks, O6–O7 breaks, H14 moves from O1 to O12 and H28 moves from O12 to O10.", "unstable_mode_per_cm": "163i", "that_mode_mostly_changes": ["Ge2–Si5", "Si5–O6", "Ge2–O6"], "free_energy_at_25_C_kJ_per_mol": {"ωB97M-V": 70.3, "PBE0-D3(BJ)": 68.6, "r²SCAN-D4": 54.2, "LC-ωPBE-D3(BJ)": 87.8, "ωB97M-V in C-PCM": 73.2}, "energy_without_thermal_terms_by_ωB97M-V_kJ_per_mol": 2.2, "centre": "Ge2", "centre's_charge": 0.69, "centre's_neighbours": [{"atoms": "Ge2–Si5", "group": "SiH₃(O), which leaves", "length_ang": 2.561, "bond_order": 0.67, "charge": 0.69}, {"atoms": "Ge2–O1", "group": "OH₂", "length_ang": 1.992, "bond_order": 0.51, "charge": -0.7, "hydrogen_bonds_accepted": 0, "angle_from_the_leaving_atom": 114}, {"atoms": "Ge2–O3", "group": "OH", "length_ang": 1.84, "bond_order": 0.76, "charge": -0.83, "hydrogen_bonds_accepted": 1, "angle_from_the_leaving_atom": 104}, {"atoms": "Ge2–Si4", "group": "SiH₃", "length_ang": 2.433, "bond_order": 0.94, "charge": 0.42, "angle_from_the_leaving_atom": 133}, {"atoms": "Ge2–O6", "group": "O(O)(Si)", "length_ang": 2.757, "bond_order": 0.09, "charge": -0.54, "hydrogen_bonds_accepted": 1, "angle_from_the_leaving_atom": 40}], "other_changing_bonds": [{"atoms": "O1–H14", "length_ang": 1.038, "bond_order": 0.63}, {"atoms": "Si5–O6", "length_ang": 1.835, "bond_order": 0.45}, {"atoms": "O6–O7", "length_ang": 1.472, "bond_order": 0.91}, {"atoms": "O12–H14", "length_ang": 1.511, "bond_order": 0.2}]}, {"point": "the products' complex", "molecules": "GeSi₂H₈O₃ + C₂H₄O₂ + 3 H₂O", "free_energy_at_25_C_kJ_per_mol": {"ωB97M-V": -445.0, "PBE0-D3(BJ)": -427.3, "r²SCAN-D4": -434.9, "LC-ωPBE-D3(BJ)": -439.5, "ωB97M-V in C-PCM": -442.7}, "energy_without_thermal_terms_by_ωB97M-V_kJ_per_mol": -510.7, "centre": "Ge2", "centre's_charge": 1.31, "centre's_neighbours": [{"atoms": "Ge2–Si5", "group": "SiH₃(O), which leaves", "length_ang": 3.226, "bond_order": 0, "charge": 1.03}, {"atoms": "Ge2–O1", "group": "OH", "length_ang": 1.811, "bond_order": 0.72, "charge": -0.84, "hydrogen_bonds_accepted": 1}, {"atoms": "Ge2–O3", "group": "OH", "length_ang": 1.8, "bond_order": 0.76, "charge": -0.86, "hydrogen_bonds_accepted": 1}, {"atoms": "Ge2–Si4", "group": "SiH₃", "length_ang": 2.389, "bond_order": 0.92, "charge": 0.46}, {"atoms": "Ge2–O6", "group": "O(Si)", "length_ang": 1.789, "bond_order": 0.74, "charge": -0.97, "hydrogen_bonds_accepted": 0}]}], "barrier": {"at_25_C_kJ_per_mol": {"ωB97M-V": 74.3, "PBE0-D3(BJ)": 73.5, "r²SCAN-D4": 67.0, "LC-ωPBE-D3(BJ)": 87.8, "ωB97M-V in C-PCM": 79.2}, "range_over_the_methods_kJ_per_mol": 20.8, "that_range_as_percent_of_ωB97M-V's_barrier": 28, "by_ωB97M-V_it_runs": "from the separate reactants to saddle 2", "its_parts_by_ωB97M-V_kJ_per_mol": {"energy_in_a_vacuum": -7.6, "the_continuum": 16.5, "zero_point_energy": 6.8, "thermal_enthalpy": -3.2, "minus_T_times_entropy": 61.8}, "the_same_rise_by_the_structures'_B3LYP-D4_kJ_per_mol": 67.9}, "rates": [{"celsius": 25, "barrier_by_ωB97M-V_kJ_per_mol": 74.3, "log10_of_the_rate_per_second_with_1_mol_per_L_of_etchant": {"ωB97M-V": -0.2, "PBE0-D3(BJ)": -0.1, "r²SCAN-D4": 1.1, "LC-ωPBE-D3(BJ)": -2.6, "ωB97M-V in C-PCM": -1.1}, "log10_of_the_dilute_rate_constant_from_the_separate_reactants_by_ωB97M-V_L_per_mol_s": -0.2}, {"celsius": 80, "barrier_by_ωB97M-V_kJ_per_mol": 86.0, "log10_of_the_rate_per_second_with_1_mol_per_L_of_etchant": {"ωB97M-V": 0.1, "PBE0-D3(BJ)": 0.3, "r²SCAN-D4": 1.2, "LC-ωPBE-D3(BJ)": -1.8, "ωB97M-V in C-PCM": -0.6}}], "another_path": {"mechanism": "oxidation in several steps", "points": ["the reactants' complex", "saddle 1", "intermediate 1", "saddle 2", "intermediate 2", {"point": "saddle 4", "what": "Between the two ends of its descents, H14 moves from O1 to O12.", "unstable_mode_per_cm": "348i", "that_mode_mostly_changes": ["O1–H14", "O12–H14"], "free_energy_at_25_C_kJ_per_mol": {"ωB97M-V": 68.3, "PBE0-D3(BJ)": 63.4, "r²SCAN-D4": 52.8, "LC-ωPBE-D3(BJ)": 74.8, "ωB97M-V in C-PCM": 73.1}, "energy_without_thermal_terms_by_ωB97M-V_kJ_per_mol": 7.9, "note": "By ωB97M-V, with the thermal terms, it lies under a neighbouring minimum, and so is no barrier from that side.", "centre": "Ge2", "centre's_charge": 0.77, "centre's_neighbours": [{"atoms": "Ge2–Si5", "group": "SiH₃(O), which leaves", "length_ang": 2.446, "bond_order": 0.84, "charge": 0.56}, {"atoms": "Ge2–O1", "group": "OH", "length_ang": 1.904, "bond_order": 0.6, "charge": -0.78, "hydrogen_bonds_accepted": 1, "angle_from_the_leaving_atom": 115}, {"atoms": "Ge2–O3", "group": "OH", "length_ang": 1.823, "bond_order": 0.78, "charge": -0.89, "hydrogen_bonds_accepted": 0, "angle_from_the_leaving_atom": 109}, {"atoms": "Ge2–Si4", "group": "SiH₃", "length_ang": 2.411, "bond_order": 0.95, "charge": 0.43, "angle_from_the_leaving_atom": 124}], "other_changing_bonds": [{"atoms": "O1–H14", "length_ang": 1.289, "bond_order": 0.35}, {"atoms": "O12–H14", "length_ang": 1.144, "bond_order": 0.48}]}, {"point": "intermediate 3", "what": "an intermediate with the bond whole", "molecules": "GeSi₂C₂H₁₁O₅⁻ + H₃O⁺ + 2 H₂O", "free_energy_at_25_C_kJ_per_mol": {"ωB97M-V": 69.4, "PBE0-D3(BJ)": 63.1, "r²SCAN-D4": 54.6, "LC-ωPBE-D3(BJ)": 75.8, "ωB97M-V in C-PCM": 68.8}, "energy_without_thermal_terms_by_ωB97M-V_kJ_per_mol": 1.3, "centre": "Ge2", "centre's_charge": 0.79, "centre's_neighbours": [{"atoms": "Ge2–Si5", "group": "SiH₃(O), which leaves", "length_ang": 2.443, "bond_order": 0.85, "charge": 0.56}, {"atoms": "Ge2–O1", "group": "OH", "length_ang": 1.876, "bond_order": 0.66, "charge": -0.81, "hydrogen_bonds_accepted": 1, "angle_from_the_leaving_atom": 108}, {"atoms": "Ge2–O3", "group": "OH", "length_ang": 1.825, "bond_order": 0.77, "charge": -0.9, "hydrogen_bonds_accepted": 0, "angle_from_the_leaving_atom": 119}, {"atoms": "Ge2–Si4", "group": "SiH₃", "length_ang": 2.411, "bond_order": 0.95, "charge": 0.4, "angle_from_the_leaving_atom": 117}]}, {"point": "saddle 5", "what": "Between the two ends of its descents, Ge2–O6 forms, Ge2–Si5 breaks, O6–O7 breaks and H29 moves from O12 to O10.", "unstable_mode_per_cm": "262i", "that_mode_mostly_changes": ["O6–O7", "Ge2–O6", "Si5–O6"], "free_energy_at_25_C_kJ_per_mol": {"ωB97M-V": 78.6, "PBE0-D3(BJ)": 68.2, "r²SCAN-D4": 46.9, "LC-ωPBE-D3(BJ)": 96.1, "ωB97M-V in C-PCM": 78.8}, "energy_without_thermal_terms_by_ωB97M-V_kJ_per_mol": 14.8, "centre": "Ge2", "centre's_charge": 0.74, "centre's_neighbours": [{"atoms": "Ge2–Si5", "group": "SiH₃(O), which leaves", "length_ang": 2.54, "bond_order": 0.68, "charge": 0.68}, {"atoms": "Ge2–O1", "group": "OH", "length_ang": 1.891, "bond_order": 0.64, "charge": -0.81, "hydrogen_bonds_accepted": 1, "angle_from_the_leaving_atom": 106}, {"atoms": "Ge2–O3", "group": "OH", "length_ang": 1.837, "bond_order": 0.75, "charge": -0.9, "hydrogen_bonds_accepted": 0, "angle_from_the_leaving_atom": 127}, {"atoms": "Ge2–Si4", "group": "SiH₃", "length_ang": 2.429, "bond_order": 0.94, "charge": 0.38, "angle_from_the_leaving_atom": 113}, {"atoms": "Ge2–O6", "group": "O(O)(Si)", "length_ang": 2.741, "bond_order": 0.11, "charge": -0.53, "hydrogen_bonds_accepted": 1, "angle_from_the_leaving_atom": 40}], "other_changing_bonds": [{"atoms": "Si5–O6", "length_ang": 1.819, "bond_order": 0.45}, {"atoms": "O6–O7", "length_ang": 1.529, "bond_order": 0.85}]}, "the products' complex"], "barrier_at_25_C_kJ_per_mol": {"ωB97M-V": 78.6, "PBE0-D3(BJ)": 73.5, "r²SCAN-D4": 67.0, "LC-ωPBE-D3(BJ)": 96.1, "ωB97M-V in C-PCM": 79.2}}, "net_reaction": {"about": "That bond's reaction with the neutral reagent, between separate molecules in the continuum with no explicit water, each at 1 mol/L but for water, which is pure. The path's own products may differ from these, as by taking up water. Against eight measured equilibria, ωB97M-V's net reactions are 28 kJ/mol (109%) too favourable for the four in which HF replaces a borate's OH, and 6 (47%) off on average for the rest.", "smiles": "CC(=O)OO + [OH][Ge]([OH])([SiH3])[SiH3] >> CC(=O)O + [OH][Ge]([OH])([SiH3])[O][SiH3]", "free_energy_at_25_C_kJ_per_mol": {"ωB97M-V": -459.9, "PBE0-D3(BJ)": -435.8, "r²SCAN-D4": -442.7, "LC-ωPBE-D3(BJ)": -454.0, "CCSD(T)": -465.9, "ωB97M-V in C-PCM": -458.5}, "energy_without_thermal_terms_by_ωB97M-V_kJ_per_mol": -467.0}, "other_saddles_or_held_points": {"about": "These are the structures' own B3LYP-D4 energies, with no thermal terms, above the reactants' complex. None is on the paths above.", "list": [{"between": ["the reactants' complex", "intermediate 3"], "is_a_saddle": true, "energy_kJ_per_mol": 60.9, "changing_bonds_ang": ["Si–O 2.18", "O–H 1.48", "O–H 1.05", "O–H 1.12", "O–H 1.33"]}, {"between": ["the products' complex", "intermediate 1"], "is_a_saddle": true, "energy_kJ_per_mol": 61.1, "changing_bonds_ang": ["Ge–Si 2.50", "Ge–O 3.29", "Si–O 2.25", "O–O 1.67"]}]}, "starts_in_the_search": 7131, "series": ["Ge–SiH₃, with OH or SiH₃ on the centre, in which what changes is the number of SiH₃ groups on the centre", "Ge(SiH₃)–SiH₃, with H or OH on the centre, in which what changes is the number of OH groups on the centre", "Ge(SiH₃)–SiH₃, with OH or F on the centre, in which what changes is the number of F groups on the centre", "M(OH)₂ with two M′H₃ groups, one of which leaves, in which what changes is the elements M and M′", "Ge(SiH₃)(OH)₂–SiH₃ with each etchant"], "structures_ang": {"the separate cluster": ["O -0.869 -1.745 0.795", "Ge -0.064 -0.153 0.389", "O 0.074 0.758 1.970", "Si 2.197 -0.765 -0.128", "Si -1.464 1.079 -1.136", "H -1.830 -1.659 0.901", "H -0.764 1.171 2.234", "H 2.761 -1.532 1.010", "H 2.994 0.466 -0.354", "H 2.204 -1.599 -1.355", "H -0.835 2.392 -1.423", "H -1.609 0.303 -2.392", "H -2.795 1.282 -0.510"], "the reactants' complex": ["O 1.617 0.443 -0.076", "Ge 1.054 -0.639 -1.447", "O -0.757 -0.785 -1.262", "Si 2.125 -2.738 -0.972", "Si 1.302 0.560 -3.515", "O 1.352 -0.224 2.395", "O -0.069 -0.305 2.506", "C -0.681 0.896 2.687", "C -2.167 0.719 2.736", "O -0.076 1.943 2.756", "O -1.357 -2.352 0.903", "O 0.334 2.834 -0.075", "O -1.943 1.648 -1.029", "H 1.208 1.350 -0.117", "H 1.479 0.006 1.404", "H 1.574 -3.778 -1.874", "H 1.864 -3.102 0.443", "H 3.584 -2.596 -1.199", "H 2.733 0.896 -3.717", "H 0.495 1.803 -3.442", "H 0.822 -0.290 -4.632", "H -1.010 -1.379 -0.511", "H -2.592 1.452 3.435", "H -2.557 0.930 1.727", "H -2.450 -0.302 3.019", "H -0.895 -3.204 0.897", "H -0.895 -1.819 1.576", "H -0.523 2.491 -0.436", "H 0.190 2.877 0.885", "H -1.565 0.737 -1.143", "H -2.196 1.929 -1.921"], "saddle 1": ["O -0.387 -0.363 2.209", "Ge 1.333 -0.170 1.550", "O 2.282 -0.465 3.109", "Si 1.712 2.078 0.823", "Si 1.949 -2.076 0.231", "O -0.215 0.398 -0.549", "O 0.119 0.288 -1.936", "C -0.365 -0.799 -2.530", "C 0.045 -0.876 -3.972", "O -1.053 -1.640 -1.963", "O -1.952 1.579 2.307", "O -1.899 -1.993 0.660", "O -2.240 1.816 -0.113", "H -0.932 -0.986 1.655", "H -1.517 2.362 2.685", "H 0.476 2.890 0.904", "H 2.245 2.060 -0.560", "H 2.736 2.718 1.698", "H 3.203 -2.656 0.779", "H 2.182 -1.664 -1.173", "H 0.877 -3.099 0.283", "H 2.251 0.299 3.706", "H 0.684 -1.764 -4.101", "H 0.590 0.019 -4.293", "H -0.855 -1.014 -4.589", "H -1.251 0.783 2.327", "H -2.119 1.764 1.228", "H -2.821 -1.697 0.694", "H -1.594 -1.772 -0.252", "H -1.404 1.255 -0.399", "H -2.079 2.724 -0.416"], "intermediate 1": ["O 0.830 -0.173 2.442", "Ge 0.670 0.889 0.304", "O -1.085 0.323 0.448", "Si 2.146 -0.796 -0.569", "Si 1.177 2.842 1.602", "O 0.362 1.904 -1.333", "O 0.273 1.056 -2.496", "C -0.991 0.747 -2.852", "C -1.010 -0.005 -4.148", "O -1.965 1.052 -2.191", "O 0.559 -2.854 2.141", "O -1.825 0.430 3.081", "O -1.400 -2.388 0.299", "H -0.014 0.041 2.903", "H -1.308 -1.402 0.308", "H 3.035 -0.147 -1.563", "H 2.959 -1.368 0.530", "H 1.347 -1.862 -1.218", "H 2.574 2.726 2.085", "H 0.243 2.898 2.752", "H 1.032 4.061 0.770", "H -1.591 0.698 -0.301", "H -1.437 0.659 -4.917", "H -0.006 -0.321 -4.456", "H -1.673 -0.875 -4.040", "H -0.130 -2.802 1.430", "H 0.816 -1.163 2.363", "H -1.975 1.341 3.376", "H -1.762 0.486 2.099", "H -1.148 -2.654 -0.598", "H 1.300 -3.340 1.749"], "saddle 2": ["O -0.323 -0.188 2.215", "Ge 1.504 0.177 1.747", "O 2.307 -0.230 3.326", "Si 1.670 2.575 1.664", "Si 2.126 -1.312 -0.037", "O 0.343 0.039 -0.889", "O 0.272 -0.250 -2.293", "C -0.707 -1.080 -2.641", "C -0.727 -1.329 -4.121", "O -1.503 -1.574 -1.852", "O -1.967 1.749 2.046", "O -1.499 -1.979 0.844", "O -1.625 1.794 -0.596", "H -0.797 -0.921 1.660", "H -1.735 2.598 2.452", "H 0.869 3.099 0.535", "H 3.104 2.896 1.467", "H 1.193 3.146 2.948", "H 3.224 -2.082 0.655", "H 2.837 -0.625 -1.136", "H 1.171 -2.367 -0.432", "H 2.537 -1.171 3.397", "H -0.639 -2.412 -4.295", "H 0.082 -0.800 -4.640", "H -1.701 -1.001 -4.516", "H -0.960 0.623 2.225", "H -1.898 1.877 1.057", "H -2.445 -2.015 1.055", "H -1.449 -1.745 -0.117", "H -2.387 1.384 -1.033", "H -0.879 1.127 -0.697"], "intermediate 2": ["O -0.448 -0.221 2.195", "Ge 1.392 0.141 1.651", "O 2.224 -0.622 3.086", "Si 1.616 2.494 2.170", "Si 1.984 -1.151 -0.380", "O 0.462 -0.168 -0.983", "O 0.193 -0.430 -2.388", "C -0.937 -1.116 -2.602", "C -1.179 -1.318 -4.069", "O -1.677 -1.512 -1.717", "O -2.071 1.706 1.711", "O -1.375 -2.236 0.910", "O -1.034 2.123 -0.733", "H -0.849 -1.032 1.713", "H -1.967 2.486 2.277", "H 1.062 3.320 1.072", "H 3.068 2.768 2.316", "H 0.917 2.806 3.443", "H 3.072 -1.835 0.467", "H 2.888 -0.471 -1.349", "H 1.349 -2.406 -0.876", "H 2.532 -1.519 2.878", "H -2.126 -0.822 -4.331", "H -1.296 -2.396 -4.255", "H -0.365 -0.915 -4.683", "H -1.103 0.556 2.056", "H -1.735 1.972 0.811", "H -2.274 -2.487 1.172", "H -1.446 -1.942 -0.029", "H -0.438 1.338 -0.787", "H -0.440 2.889 -0.747"], "saddle 3": ["O -0.946 0.763 1.722", "Ge 1.028 0.581 1.530", "O 1.233 -0.674 2.860", "Si 1.645 2.735 2.479", "Si 1.753 -0.656 -0.592", "O 0.322 0.360 -1.126", "O 0.014 0.205 -2.557", "C -1.041 -0.590 -2.789", "C -1.324 -0.691 -4.260", "O -1.682 -1.152 -1.919", "O -0.017 -2.985 2.080", "O -1.896 -1.432 0.852", "O -1.489 2.369 -0.309", "H -1.387 -0.121 1.404", "H 0.490 -2.211 2.430", "H 1.040 3.808 1.648", "H 3.124 2.868 2.451", "H 1.161 2.852 3.879", "H 2.460 -1.585 0.383", "H 2.890 0.152 -1.113", "H 1.377 -1.717 -1.582", "H 1.045 -0.347 3.754", "H -2.364 -0.377 -4.434", "H -1.233 -1.748 -4.554", "H -0.640 -0.077 -4.858", "H -1.269 1.459 1.071", "H 0.604 -3.445 1.495", "H -1.732 -1.362 -0.113", "H -1.236 -2.085 1.199", "H -0.815 1.843 -0.790", "H -1.115 3.261 -0.240"], "the products' complex": ["O 1.662 -0.296 0.498", "Ge 0.638 0.398 1.820", "O -1.055 0.229 1.230", "Si 0.935 -0.508 4.010", "Si 0.904 3.430 0.751", "O 1.074 2.132 1.752", "O 1.187 0.637 -1.888", "C -0.071 0.682 -2.267", "C -0.269 1.149 -3.677", "O -1.006 0.375 -1.520", "O 1.117 -2.930 0.428", "O -2.461 -2.038 -1.762", "O -1.561 -2.543 0.835", "H 1.531 -1.285 0.435", "H -1.467 -1.608 1.121", "H 0.651 -1.958 3.927", "H 2.337 -0.253 4.410", "H -0.017 0.179 4.912", "H -0.277 3.268 -0.133", "H 2.116 3.588 -0.090", "H 0.732 4.641 1.589", "H -1.065 0.319 0.245", "H 0.339 0.538 -4.360", "H -1.328 1.098 -3.955", "H 0.088 2.188 -3.759", "H 0.132 -2.872 0.546", "H 1.312 0.273 -0.945", "H -3.415 -1.888 -1.844", "H -2.061 -1.144 -1.800", "H -1.945 -2.462 -0.069", "H 1.246 -3.338 -0.441"], "saddle 4": ["O -0.928 0.890 1.761", "Ge 0.966 0.708 1.675", "O 1.145 -0.566 2.967", "Si 1.774 2.720 2.729", "Si 1.817 -0.171 -0.443", "O 0.097 0.490 -1.096", "O -0.090 0.166 -2.492", "C -1.071 -0.711 -2.709", "C -1.232 -1.008 -4.170", "O -1.761 -1.203 -1.827", "O 0.010 -2.869 1.715", "O -1.839 -1.164 0.830", "O -1.488 2.553 -0.334", "H -1.451 -0.184 1.274", "H 0.561 -3.237 1.005", "H 1.304 3.889 1.943", "H 3.259 2.718 2.760", "H 1.248 2.809 4.115", "H 3.081 -0.611 0.327", "H 2.517 0.729 -1.402", "H 1.445 -1.526 -0.943", "H 0.845 -1.435 2.629", "H -2.247 -0.707 -4.473", "H -1.142 -2.095 -4.315", "H -0.489 -0.483 -4.782", "H -1.225 1.612 1.149", "H -0.283 -3.634 2.236", "H -1.741 -1.106 -0.164", "H -1.197 -1.870 1.136", "H -1.005 3.394 -0.341", "H -0.879 1.899 -0.761"], "intermediate 3": ["O -0.175 -0.902 2.228", "Ge 1.307 0.178 1.831", "O 0.678 1.879 2.036", "Si 2.798 -0.059 3.712", "Si 2.162 -0.510 -0.352", "O 0.352 0.047 -0.928", "O 0.196 -0.181 -2.349", "C -0.775 -1.040 -2.651", "C -0.864 -1.281 -4.128", "O -1.509 -1.566 -1.824", "O -3.069 1.396 0.584", "O -2.131 -0.983 0.649", "O -0.746 2.397 -0.324", "H -1.318 -0.947 1.304", "H -3.801 1.493 -0.045", "H 3.252 -1.468 3.825", "H 2.105 0.329 4.969", "H 3.982 0.818 3.522", "H 3.488 -0.912 0.327", "H 2.741 0.513 -1.267", "H 1.856 -1.850 -0.929", "H 0.192 2.186 1.239", "H -1.884 -1.035 -4.460", "H -0.696 -2.353 -4.311", "H -0.131 -0.688 -4.687", "H -0.489 -0.807 3.142", "H -2.302 1.887 0.186", "H -2.548 -0.040 0.621", "H -1.780 -1.173 -0.276", "H -0.317 1.570 -0.679", "H -0.574 3.101 -0.967"], "saddle 5": ["O -0.194 -0.860 2.305", "Ge 1.249 0.246 1.785", "O 0.581 1.933 2.068", "Si 2.817 0.054 3.629", "Si 2.133 -0.712 -0.395", "O 0.540 0.036 -0.855", "O 0.233 -0.085 -2.348", "C -0.709 -0.978 -2.616", "C -0.929 -1.129 -4.094", "O -1.325 -1.615 -1.770", "O -3.092 1.290 0.497", "O -2.080 -1.055 0.680", "O -0.790 2.394 -0.365", "H -1.291 -0.975 1.376", "H -3.807 1.340 -0.156", "H 3.153 -1.370 3.894", "H 2.234 0.641 4.865", "H 4.072 0.783 3.305", "H 2.980 -1.560 0.554", "H 3.128 0.294 -0.858", "H 1.962 -1.771 -1.446", "H 0.086 2.254 1.286", "H -2.006 -1.049 -4.299", "H -0.599 -2.141 -4.380", "H -0.371 -0.385 -4.675", "H -0.511 -0.699 3.209", "H -2.334 1.799 0.110", "H -2.525 -0.129 0.607", "H -1.684 -1.253 -0.221", "H -0.272 1.612 -0.668", "H -0.649 3.090 -1.024"]}, "run_times": ["search by a learned potential (OrbMol-v2) plus a model of solvation (31 atoms): 1,072 s on 32 vCPUs (AMD EPYC).", "convergence of saddles, with the descents to their ends, by B3LYP-D4 in C-PCM water, in PySCF, 9 runs (31 atoms): 315 to 3,667 s each on 16 vCPUs (AMD EPYC, Intel Xeon).", "relaxation of the lowest candidates by B3LYP-D4 in C-PCM water, in PySCF, 6 runs (31 atoms): 68 to 837 s each on 16 vCPUs (AMD EPYC).", "vibrations by B3LYP-D4 in C-PCM water, in PySCF, 10 runs (31 atoms): 701 to 1,251 s each on 32 vCPUs (AMD EPYC, Intel Xeon).", "search by a learned potential (OrbMol-v2) plus a model of solvation, 3 runs (13 to 18 atoms): 35 to 634 s each on 16 vCPUs (AMD EPYC).", "relaxation of the lowest candidates by B3LYP-D4 in C-PCM water, in PySCF, 5 runs (8 to 18 atoms): 30 to 246 s each on 4 vCPUs (AMD EPYC).", "vibrations by B3LYP-D4 in C-PCM water, in PySCF, 3 runs (13 to 18 atoms): 110 to 214 s each on 16 vCPUs (AMD EPYC, Intel Xeon).", "search by a learned potential (OrbMol-v2) plus a model of solvation, 2 runs (8 to 9 atoms): 22 to 279 s each on 4 vCPUs (AMD EPYC).", "vibrations by B3LYP-D4 in C-PCM water, in PySCF, 2 runs (8 to 9 atoms): 50 to 58 s each on 4 vCPUs (AMD EPYC).", "def2-TZVPD single points in PySCF, in four functionals in SMD water, and in ωB97M-V also in C-PCM and a vacuum, 10 runs (31 atoms): 723 to 1,349 s each on 8 vCPUs (AMD EPYC).", "def2-TZVPD single points in PySCF, in four functionals in SMD water, and in ωB97M-V also in C-PCM and a vacuum, 5 runs (8 to 18 atoms): 44 to 325 s each on 4 vCPUs (AMD EPYC)."]}